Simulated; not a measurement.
{"formula": "NaFe3(SO4)2(OH)6", "space_group": "C2", "property": "relaxed structure and formation energy", "method": {"name": "r²SCAN+U (U = 2.5 eV on Fe)", "program": "dft", "known_error": "On oxides and halides with a U in our tests, it missed measured formation enthalpies by 0.03 eV per atom and volumes by 1% on average. Its competing phases and elements may have used one too. Put on one zero, their energies agreed within 0.13 meV per atom in nine of ten, but about one magnetic run in fifty ended in another state."}, "notes": ["A learned potential took the relaxation's first steps, and DFT finished it. No distortion of lower symmetry was looked for, except any that an order of spins or orbitals brings, so the crystal may be unstable against one.", "The hull is built from a list of measured and predicted phases of these elements, in the same method. Most of those were relaxed by a learned potential and then loosely by DFT, which in a few left the potential's cell as it was.", "The energies of the metals with a U, and of O₂, F₂ and Cl₂, each have a shift that is fitted to measured formation enthalpies.", "The formation energy leaves out zero-point energy, which matters with so much hydrogen.", "A label such as Fe1 counts that element's sites, in the structure's order.", "The formation energy is relative to bcc Na, Fe's fitted energy, H₂ molecules, orthorhombic S₈ and O₂'s fitted energy.", "Its gap is called direct or indirect in the zone of the magnetic cell, which is twice as large as the crystal's primitive cell and folds its bands.", "In our tests on oxides, the gap in r²SCAN with a U missed measured ones by 0.5 eV on average, and was about as often too wide as too narrow.", "r²SCAN+U can choose the wrong magnetic order, or give one to a crystal that really has none."], "caution": "Some of these results are doubtful; see the notes after them.", "values": {"formation_energy_eV_per_atom": -1.536, "energy_above_hull_meV_per_atom": 0, "band_gap_eV": 2.56, "gap_is_direct": false, "least_direct_gap_eV": 2.6, "density_g_per_cm3": 3.14, "volume_Å3_per_atom": 9.87, "magnetic_order": "antiferromagnetic", "kind_of_order_is_decided_in_this_method": true, "net_moment_μB_per_formula_unit": 0.0, "dimensions_of_bonding": 3, "is_polar": true, "nearest_neighbours_Å": {"H–O": 0.97, "S–O": 1.47, "Fe–O": 1.99, "Na–O": 2.63}, "neighbours": {"Na": "12 O at 2.63 to 3.07 Å [NaO₁₂ icosahedron]", "Fe1 and Fe2": "6 O at 1.99 to 2.07 Å [FeO₆ octahedron]", "H1, H2 and H3": "1 O at 0.97 to 0.98 Å, facing 1 O at 1.87 Å (O–H···O 179 to 180°)", "S": "4 O (1 at 1.47 and 3 at 1.48 Å)", "O1, O2 and O7": "1 H at 0.97 to 0.98 Å, 2 Fe at 1.99 to 2.01 Å (Fe–O–Fe 133 to 135°) and 1 Na at 2.63 to 2.77 Å", "O3": "1 S at 1.47 Å", "O4, O5 and O6": "1 S at 1.48 Å, 1 Fe at 2.05 to 2.07 Å (S–O–Fe 129 to 130°) and 1 Na at 2.85 to 3.07 Å"}, "shortest_distances_of_other_pairs_Å": {"Na–Fe": 3.41, "Fe–Fe": 3.66}, "lowest_mixture_of_other_formulas": [{"formula": "Fe2O(SO4)2·7H2O", "space_group": "P-1", "share_of_atoms": 0.363, "formation_energy_eV_per_atom": -1.312, "structure_is_from": "the Materials Project"}, {"formula": "FeO(OH)", "space_group": "Pnma", "share_of_atoms": 0.256, "formation_energy_eV_per_atom": -1.488, "structure_is_from": "the Materials Project"}, {"formula": "Na3Fe(SO4)3", "space_group": "R-3", "share_of_atoms": 0.244, "formation_energy_eV_per_atom": -1.865, "structure_is_from": "OQMD"}, {"formula": "Fe(SO4)(OH)", "space_group": "C2/c", "share_of_atoms": 0.137, "formation_energy_eV_per_atom": -1.539, "structure_is_from": "OQMD"}], "energy_above_that_mixture_meV_per_atom": -13}, "measured": ["Measured at 220 K, in space group R-3m: a = 7.309 Å and c = 16.542 Å (Sandineni et al., Journal of Solid State Chemistry, 2016; COD 1561374). The relaxed volume is 0.6% larger. The relaxed crystal is less symmetric than the measured one: its cell's shape differs by strains of up to 0.6%, and its atoms are displaced by up to 0.12 Å.", "The measured magnetic order is antiferromagnetic, k = (0, 0, 3/2), at low temperature (quoted by Wills, arXiv:cond-mat/0110624, 2001).", "The measured Néel temperature is 62 K, the upper of two transitions (quoted by Wills, arXiv:cond-mat/0110624, 2001).", "A real order can be non-collinear, or repeat over a longer distance than any of the few arrangements that are calculated.", "Measured on NaFe3(SO4)2(OH)6 (natrojarosite, R-3m): density 3.18 g/cm³.", "Measured on NaFe3(OH)6(SO4)2 (natrojarosite, R-3m): density 3.11 g/cm³.", "Measured on NaFe3H6S2O14 (R-3m): volume 9.81 Å³/atom (220 K, diffraction)."], "structure": {"cell": {"a": 11.782, "b": 7.344, "c": 6.936, "beta": 121.2}, "sites": [["Na", "2a", 0, 0, 0], ["Fe", "2b", 0, 0.9816, 0.5], ["Fe", "4c", 0.249, 0.7327, 0.9998], ["H", "4c", 0.012, 0.6884, 0.6936], ["H", "4c", 0.0125, 0.2785, 0.692], ["H", "4c", 0.193, 0.4828, 0.7183], ["S", "4c", 0.1869, 0.4824, 0.3141], ["O", "4c", 0.069, 0.1708, 0.7434], ["O", "4c", 0.07, 0.7948, 0.7421], ["O", "4c", 0.098, 0.4832, 0.4037], ["O", "4c", 0.1613, 0.317, 0.1744], ["O", "4c", 0.1615, 0.6475, 0.1742], ["O", "4c", 0.1734, 0.9822, 0.4955], ["O", "4c", 0.2426, 0.483, 0.8827]], "relaxed_in": "r²SCAN+U (U = 2.5 eV on Fe)", "before_relaxation": {"source": "a measured one from the Crystallography Open Database", "space_group": "R-3m", "cell": {"a": 7.309, "c": 16.542}, "sites": [["Na", "3a", 0, 0, 0], ["Fe", "9d", 0.5, 0, 0.5], ["H", "18h", 0.145, 0.855, 0.553], ["S", "6c", 0, 0, 0.3125], ["O", "6c", 0, 0, 0.4008], ["O", "18h", 0.1102, 0.8898, 0.7172], ["O", "18h", 0.1255, 0.8745, 0.1328]]}}, "notes_on_the_results": {"notes": ["The crystal's relaxation began in space group R-3m with 26 atoms in the primitive cell, and didn't keep that symmetry.", "Through its 12 O, Na shares faces with 6 Fe, and corners with 6 S. Through its 6 O, each Fe shares faces with 2 Na, and corners with 4 Fe (Fe–O–Fe 133 to 135°) and 2 S. Through its 4 O, S shares corners with 3 Na and 3 Fe.", "Another structure of this formula, a measured one (COD 1561374) in space group R-3m, is level with the crystal, and has nearly the same volume.", "In rougher runs, whose k-points may differ, another magnetic order lies only 0.6 meV per Fe above the one that is given, and has a gap in r²SCAN+U that is about 0.3 eV narrower.", "A non-collinear magnetic order, of which none was calculated, is likely to be lower.", "Occupations of the d shells' natural orbitals, out of 1 for each spin, with U = 2.5 eV on Fe: Fe2, majority 1.00 × 3, 0.99 × 2 and minority 0.27, 0.22, 0.10, 0.09, 0.04; Fe1, majority 1.00 × 3, 0.99 × 2 and minority 0.27, 0.21, 0.10, 0.09, 0.04."]}, "run_times": {"relaxation_and_ground_state": ["r²SCAN+U single point, 5 runs (26 atoms): from 9 s (50 k-points, light settings) to 21 s (50 k-points, spin-polarised) on 4 vCPUs (AMD EPYC), summing to 71 s.", "r²SCAN+U single point, 9 runs (spin-polarised): from 8 s (26 atoms, 50 k-points, light settings) to 61 s (52 atoms, 108 k-points) on 16 vCPUs (AMD EPYC), summing to 3.3 min.", "r²SCAN+U relaxation, 4 runs (spin-polarised): from 17 s (26 atoms, 50 k-points, 6 steps) to 51 s (52 atoms, 24 k-points, 7 steps) on 16 vCPUs (AMD EPYC), summing to 1.8 min.", "r²SCAN+U search for the lowest filling of the orbitals (26 atoms, 16 k-points, spin-polarised, light settings): 28 s on 4 vCPUs (AMD EPYC).", "r²SCAN+U single point with band energies, 2 runs (52 atoms, 108 k-points, spin-polarised): 73 s (bands at 10 k-points) and 2.4 min (bands at 51 k-points) on 16 vCPUs (AMD EPYC).", "Together these used 2.4 vCPU-hours."]}}